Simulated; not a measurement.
{"formula": "Ba4O3", "space_group": "R-3m", "property": "Bader charges", "method": {"name": "r²SCAN+rVV10, with Bader's analysis of the density", "program": "our DFT code", "known_error": "In our tests on over 100 crystals, our DFT code's and VASP's mean charges of an element differed by 0.01 e in the median, and by about 0.3 e at most, in perchlorates, where our DFT code's match a calculation with all the electrons."}, "notes": ["Sites are numbered by element in the order of the structure's list, and are given only where an element's atoms differ by 0.05 e or more.", "A Bader charge is not an oxidation state: in a salt it's usually smaller, and in an alloy it also counts how the atoms share the space.", "Our own script averages the atoms' charges, and gives any maximum of the density on a bond between two like atoms of a non-metal or metalloid to those atoms.", "Electrons between the atoms, as in an electride, count as an atom's unless the density has a maximum there."], "structure": {"cell": {"a": 3.923, "c": 40.604}, "sites": [["Ba", "6c", 0, 0, 0.1139], ["Ba", "6c", 0, 0, 0.3712], ["O", "3a", 0, 0, 0], ["O", "6c", 0, 0, 0.252]], "relaxed_in": "r²SCAN+rVV10", "starting_structure": "a calculated one from the Alexandria database"}, "values": {"mean_charges_e": {"Ba": 1.16, "O": -1.48}, "charges_of_unlike_sites_e": {"Ba1": 0.97, "Ba2": 1.35}, "mean_basin_volumes_Å3": {"Ba": 31.4, "O": 16.7}, "electrons_outside_the_atoms_per_formula_unit": 0.17}, "ground_state": {"method": "r²SCAN+rVV10", "program": "our DFT code", "energy_above_hull_meV_per_atom": 44, "magnetic_order": "none"}, "notes_on_the_results": {"notes": ["The density has maxima away from the nuclei, whose 0.17 electrons per formula unit belong to no atom.", "The basins leave out 2% of the cell, where the density is under 0.001 electrons per bohr³ or belongs to no atom."]}, "run_times": {"this_property": ["Our DFT code, r²SCAN+rVV10 single point with Bader charges (7 atoms, 675 k-points): 21 s on 4 vCPUs (AMD EPYC)."]}}